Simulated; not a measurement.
{"formula": "Ru2P", "space_group": "Pnma", "property": "electron–phonon coupling and superconductivity", "method": {"name": "An attempt at harmonic phonons and their coupling to the electrons by linear response in r²SCAN, without spin–orbit coupling", "program": "dft", "known_error": "In our tests, several metals that have been made had an imaginary phonon in PBEsol, and of the 48 that didn't, three had one in r²SCAN."}, "caution": "The crystal's structure or ground state is in some doubt; see the notes after the results.", "structure": {"cell": {"a": 5.842, "b": 3.86, "c": 6.992}, "sites": [["Ru", "4c", 0.0133, 0.25, 0.1503], ["Ru", "4c", 0.1387, 0.25, 0.5788], ["P", "4c", 0.2502, 0.25, 0.8891]], "relaxed_in": "r²SCAN", "starting_structure": "a measured one from the Crystallography Open Database"}, "values": {"electron_phonon_coupling_lambda": null, "superconducting_temperature_K": null}, "ground_state": {"method": "r²SCAN", "program": "dft", "energy_above_hull_meV_per_atom": 21, "magnetic_order": "none"}, "notes_on_the_results": {"notes": ["No value is given. In r²SCAN it has an imaginary harmonic phonon, of 1.2i meV at Γ, which is small enough to be an error of the meshes or the functional. In that phonon, Ru has 81% of the atoms' mean square displacement and P 19%. That displacement is 96% along a. Of the mean square motion between Ru and its nearest neighbours (P), 12% is along the bonds and the rest across them. The interpolated phonons have a larger imaginary one, of 2.9i meV, which may be a real instability or the interpolation's fault. There were 3 runs, in which the phonons' mesh, the k-points and the Fermi surface's mesh stood for supercells of the following widths. At 12, 35 and 93 Å, a calculated phonon was imaginary, at 1.3i meV. At 14, 27 and 108 Å, a calculated phonon was imaginary, at 1.6i meV. At 15, 31 and 93 Å, a calculated phonon was imaginary, at 1.2i meV. No larger mesh was tried, by our limits on a calculation's memory and time.", "The remaining notes are on the crystal's structure and ground state.", "Learned potentials relaxed some other structures of this formula and put them higher, and DFT didn't calculate them, so one may still be lower."]}, "run_times": {"this_property": ["r²SCAN single point, 2 runs (12 atoms): 7 s (60 k-points) and 20 s (540 k-points) on 4 vCPUs (AMD EPYC).", "r²SCAN relaxation (12 atoms, 240 k-points, 6 steps): 9 s on 16 vCPUs (AMD EPYC).", "r²SCAN DFPT electron–phonon coupling with its ground state, Boltzmann resistivity and Eliashberg equations, completed despite an imaginary phonon, 3 runs (12 atoms): from 14 min (192 k-points, 24-point q-mesh, 5,184-point fine k- and q-mesh) to 44 min (144 k-points, 18-point q-mesh, 9,216-point fine k- and q-mesh) on 60 vCPUs (AMD EPYC), summing to 88 min.", "Together these used 88 vCPU-hours."]}}